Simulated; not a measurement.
{"formula": "CuZn2F6", "space_group": "Pnnm", "property": "electric field gradients and quadrupole couplings", "method": {"name": "r²SCAN+U (U = 3 eV on Cu)", "program": "dft", "known_error": "In our tests on 74 crystals, none a known magnet or with a U, 83 quadrupole couplings lay typically 10% from the measured ones, but small ones can be far off, and in four salts with nearly degenerate d orbitals Fe's Mössbauer splittings were mostly 1.6 to 3 times too large."}, "notes": ["The gradients are for atoms at rest. Vzz is the tensor's principal value of largest size. A coupling is the size of eQVzz/h, for the isotope's tabulated quadrupole moment Q (Stone, IAEA, INDC(NDS)-0833, 2021). A site's number counts its element's sites in the structure's order.", "The gradients are those of the magnetic state, whose order, uneven filling of the orbitals or slight distortion can give a site a gradient or an asymmetry that the structure's symmetry forbids. Where it makes a site's atoms differ, the largest is given. An NQR line leaves out the hyperfine field of that order, which would split it.", "The remaining notes are on the crystal's structure and ground state.", "In our tests on five chlorides and bromides, the gap in r²SCAN with a U was up to 1.5 eV too narrow. We have tested no fluoride, whose gap may be several eV too narrow.", "r²SCAN+U can choose the wrong magnetic order, or give one to a crystal that really has none."], "caution": "Some of these results are doubtful; see the notes after them.", "values": {"sites": {"Cu": {"Vzz_1e21_V_per_m2": 28.0, "asymmetry": 0.06, "Vzz_axis": "towards a neighbouring F", "isotope": "63Cu", "quadrupole_coupling_size_MHz": 149, "highest_NQR_line_MHz": 74.6}, "Zn": {"Vzz_1e21_V_per_m2": -1.18, "asymmetry": 0.42, "isotope": "67Zn", "quadrupole_coupling_size_MHz": 3.49, "highest_NQR_line_MHz": 1.01}, "F1": {"Vzz_1e21_V_per_m2": -5.77, "asymmetry": 0.99}, "F2": {"Vzz_1e21_V_per_m2": -8.39, "asymmetry": 0.68}}}, "structure": {"cell": {"a": 4.731, "b": 5.186, "c": 8.841}, "sites": [["Cu", "2a", 0, 0, 0], ["Zn", "4f", 0, 0.5, 0.1883], ["F", "4g", 0.1917, 0.3185, 0], ["F", "8h", 0.2383, 0.8248, 0.1706]], "relaxed_in": "r²SCAN+U (U = 3 eV on Cu)", "starting_structure": "a calculated one from the Alexandria database"}, "ground_state": {"method": "r²SCAN+U", "program": "dft", "energy_above_hull_meV_per_atom": 37, "magnetic_order": "ferromagnetic", "kind_of_order_is_decided_in_this_method": false}, "notes_on_the_results": {"notes": ["Among the atoms of Cu, Vzz lies along 2 different directions.", "By Löwdin's projections, Cu's d orbitals hold 9.15 electrons, and dxy + dx²−y² − (dxz + dyz)/2 − dz² is +0.81, with z along the axis of Vzz. These counts move charge from anions to cations, so they compare only between sites with like neighbours, and to about 0.03 electron. A positive imbalance makes Vzz more positive, but uneven p orbitals, which aren't counted, often outweigh it.", "Where the asymmetry is near 1, Vzz's sign and axis say little.", "The remaining notes are on the crystal's structure and ground state.", "The crystal's relaxation began in space group P2_1/c with 18 atoms in the primitive cell, and ended within 0.03 Å of the higher symmetry of space group Pnnm.", "Another structure of this formula, one from Alexandria in space group P4_2/mnm, lies 24 meV per atom below the crystal.", "The magnetic order is undecided, since the lowest states are too close to rank with confidence.", "The electrons with a U may settle in several states, and this is the lowest that a search found in this cell."]}, "run_times": {"this_property": ["r²SCAN+U single point with electric field gradients (18 atoms, 192 k-points, spin-polarised): 47 s on 16 vCPUs (AMD EPYC).", "r²SCAN+U single point (18 atoms, 192 k-points, spin-polarised): 42 s on 16 vCPUs (AMD EPYC).", "Together these used 24 vCPU-minutes."]}}